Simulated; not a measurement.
{"formula": "Ba5LaO6", "space_group": "C2/m", "property": "surface energy and work function", "of": {"face": "(0 0 1)", "termination": "half a plane of Ba, with 3 O at 1.68 Å beneath it as cut"}, "method": {"name": "r²SCAN on a slab", "program": "dft", "known_error": "In our r²SCAN tests, work functions were 0.2 eV too low on average and up to 0.7 (37 faces of 16 crystals), and five elements' mean surface energies within 21% of measurement; compounds' are untested."}, "notes": ["The surface stress is rough: in our test on one face of a metal, it went from 0.8 to 1.9 N/m with the mesh and the thickness.", "The cut leaves half of one plane on each side, and a face that ends in a whole plane can have very different values.", "The cut breaks 23.2 Ba–O (2.71 to 2.97 Å) bonds per nm², for the two new faces together.", "The slab is bare and stoichiometric. A learned potential (PET-OMat) chose its cut and starting positions, from which r²SCAN relaxed it. A reconstruction may have been missed, and no other thickness was tried."], "caution": "Some of these results are doubtful; see the notes after them.", "structure": {"cell": {"a": 6.696, "b": 11.609, "c": 6.677, "beta": 109.42}, "sites": [["Ba", "2a", 0, 0, 0], ["Ba", "4g", 0, 0.3332, 0], ["Ba", "4h", 0, 0.1669, 0.5], ["La", "2d", 0, 0.5, 0.5], ["O", "4i", 0.2747, 0, 0.7366], ["O", "8j", 0.229, 0.3484, 0.7311]], "relaxed_in": "r²SCAN", "starting_structure": "a guess, made by putting other elements into another crystal's structure, and relaxing or resizing it with learned potentials", "slab": {"atoms": 48, "thickness_A": 12.6, "surface_cell": {"a": 6.7, "b": 11.6, "gamma": 90.0}}}, "values": {"surface_energy_J_per_m2": 0.53, "work_function_eV": 2.72, "tensile_surface_stress_averaged_over_directions_N_per_m": 0.2, "outer_atoms_move_out_from_slab_middle_A": {"Ba": -0.12}}, "ground_state": {"method": "r²SCAN", "program": "dft", "energy_above_hull_meV_per_atom": 8, "magnetic_order": "none"}, "notes_on_the_results": {"notes": ["Those differ slightly, which adds to the error of any difference between the runs, and can by itself fail a check.", "Relaxing forms new Ba–O bonds of 2.60 Å in place of severed ones.", "It moves Ba atoms by up to 2.1 Å, so the values are of a face that has rearranged, and may no longer end as it was cut.", "The remaining notes are on the crystal's structure and ground state.", "The ground state's Fermi level lies about 0.7 eV above a gap of about 2.4 eV, with 1 electron between them for every 12 atoms."]}, "run_times": {"this_property": ["The learned potential PET-OMat, first guess at the structure, which DFT may not use (12 atoms): 8 s on 4 vCPUs (Intel Xeon).", "The learned potential PET-OMat, screening and relaxations of candidate slabs, 3 runs (at most 112 atoms): from 51 s (1 face) to 5.8 min (17 faces) on 16 vCPUs (AMD EPYC), summing to 7.9 min.", "r²SCAN relaxation in a fixed cell, 3 runs (48 atoms, cell with vacuum, 6 steps): from 58 s to 2.8 min (both of those: 20 k-points) on 16 vCPUs, summing to 5.7 min.", "r²SCAN single point, 2 runs (48 atoms, 35 k-points, cell with vacuum): 1.8 to 1.9 min each on 16 vCPUs (AMD EPYC).", "r²SCAN single point, 4 runs: from 38 s (12 atoms, 840 k-points) to 96 s (24 atoms, 495 k-points) on 16 vCPUs (AMD EPYC), summing to 4.5 min.", "Together these used 5.8 vCPU-hours.", "These runs were for 3 cuts of its faces together."]}}